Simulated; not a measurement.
{"material": "amorphous SiO₂/largely crystalline HfO₂ with an oxide layer of 50% Be and 50% Mg, at 10.9×10¹⁴ cations/cm²", "family": "thinner and thicker dipole layers between amorphous silica and largely crystalline hafnia", "design": {"dopant": "Be", "codopant": "Mg", "share": 50, "cations": 12}, "added_cations_1e14_per_cm2": {"Be": 5.44, "Mg": 5.44}, "method": "Learned potentials made this structure. NEP89 quenched the two films, and PET-MAD relaxed them, and then, with every mass set to 25 u, melted the middle of the stack at 5000 K, held it at 3200 K for 4.5 ps, cooled it to 1400 K in 9 ps and then to 100 K, and relaxed it. r²SCAN at 500 eV (PAW, Γ point, dipole correction) then relaxed it for up to 12 steps, towards 0.12 eV/Å. Atoms tagged 0 stayed where the potentials put them, and those tagged 2 moved as one body. The undoped stacks' and crystalline oxides' values were calculated beforehand in the DFT code, with the same PAW files. A threshold shift is the vacuum step of a blank, which is the same stack with a layer of HfO₂, less this stack's. The blank's layer has as many cations as this one. What HSE06 adds to the blank is taken from a blank with eight. No cell was tested for whether bonds still join the silica to the hafnia.", "check_against_measurements": "At this dose the method failed its check. With La, Al and Y, mean shifts from the blank were 0.37 V off, where predicting no shift gives 0.29, though the three came out in the measured order. From the stack with no layer, which wasn't the check's zero, they were 0.20 V off. The measured values were interpolated or scaled from other doses, and the other elements and quantities are unchecked at this one. No measured shift was compared for Be. Measured with Mg alone, in other stacks: −0.2 V (Ritzenthaler et al., ICICDT 2015) and −0.5 V (Sato et al., VLSI Symposium 2008), both at unknown doses.", "limits": "There is no silicon channel, gate metal or fixed charge, and the layer was put at the interface by hand. The potentials have no explicit long-range electrostatics. PET-MAD's energies favour large dipoles more than r²SCAN's do, so it probably exaggerates differences between layers. The slab's free faces can set its gap. The melt's height is fixed by an assumed volume for each oxide, which the added thickness mostly repeats.", "note": "This is one small glass. Its step scatters from glass to glass by 0.6 to 1.2 V, depending on the layer, so only the mean of many is a prediction. A state's shares are as the DFT code divides it among the atoms, and another division would give other shares.", "zero_of_the_shifts": "The blank only adds HfO₂ to HfO₂, which should shift nothing, yet its vacuum step lies 0.41 ± 0.05 V from that of the stack with no layer, for an unknown cause. So the zero of these shifts is unsure by about that much, and those from the blank were mostly more negative than the measured ones. This layer's mean shift is negative from the blank and positive from the stack with no layer, so the calculation doesn't show which way it moves a threshold.", "threshold_shift_of_all_cells_V": {"mean": -0.399, "standard_error": 0.084, "cells": 128, "mean_from_the_stack_with_no_layer": 0.011}, "r2SCAN": {"vacuum_step_hafnia_less_silica_eV": -0.627, "slab_gap_eV": 4.341, "highest_filled_state_shares": {"O": 0.95, "Si": 0.0, "Hf": 0.05, "Mg": 0.0, "Be": 0.0}, "lowest_empty_state_shares": {"O": 0.63, "Si": 0.09, "Hf": 0.12, "Mg": 0.13, "Be": 0.03}, "threshold_shift_V": -1.167, "largest_force_left_eV_per_angstrom": 0.091, "dopants": {"Be": {"effective_coordination_number": 3.05, "oxygen_bond_angstrom": 1.577, "share_of_its_oxygens_on_Si": 0.47, "share_of_its_oxygens_on_Hf": 0.63}, "Mg": {"effective_coordination_number": 3.93, "oxygen_bond_angstrom": 2.012, "share_of_its_oxygens_on_Si": 0.6, "share_of_its_oxygens_on_Hf": 0.5}}, "Si_O_Si_bridges": 37, "oxygens_on_one_Si": 22, "O_O_bonds": 0}, "structure_from_the_learned_potentials": {"cell_angstrom": [10.5, 10.5, 29.0], "elements": "O O O O O O O O O O Si O O Si O Si O Si Si Si O O Si O Si Si O O O O O O O O O Si Si Si Si O O O O Si Si Si Si O O O O O O Si O Si Si Si O Si Si O O O Si O O O O O O O O O Hf O O Hf O O O O Hf Hf O Hf Hf O O O O O O O Hf Hf Hf O O O Hf O O O O Hf O O O O O Hf Hf O O O O Hf O O O Hf Hf O O Hf Hf O O O Hf O Hf O O Hf Hf O Hf O Hf O O O Mg Be O Mg Mg O Be O Be O Mg O O Be O Be O Be O O Mg O O Mg", "tags": "111111010110011001101100110001111110100000001100101011010100010101000000212212122222111121121111122112211112221212222211212122112222211111212211111111111111111111111111", "positions_angstrom": [[1.132, 7.448, 11.226], [4.286, 8.639, 12.398], [8.248, 0.453, 10.698], [0.214, 1.677, 11.013], [9.915, 3.981, 10.48], [1.961, 3.321, 13.902], [4.453, 9.65, 6.927], [3.633, 1.553, 12.848], [8.537, 1.467, 6.478], [9.212, 6.39, 11.221], [10.469, 6.79, 12.158], [7.376, 3.233, 5.165], [0.946, 4.693, 7.167], [5.11, 9.396, 16.415], [5.759, 0.502, 10.95], [6.876, 3.673, 9.089], [5.668, 2.308, 6.69], [7.337, 0.475, 12.066], [0.766, 3.115, 10.491], [7.638, 4.477, 6.206], [7.462, 4.726, 10.173], [6.985, 2.136, 9.468], [7.037, 1.801, 5.95], [3.736, 7.984, 8.986], [3.83, 2.773, 16.526], [9.786, 0.512, 10.235], [4.227, 7.091, 6.579], [0.634, 2.072, 6.759], [2.06, 8.692, 7.06], [1.357, 0.69, 13.988], [3.05, 5.681, 13.084], [4.358, 6.212, 10.831], [9.957, 4.515, 15.645], [1.838, 3.908, 11.395], [7.552, 3.432, 14.93], [10.15, 5.696, 7.191], [6.166, 4.162, 15.353], [1.544, 3.213, 7.496], [5.978, 0.838, 9.337], [6.539, 0.26, 5.573], [0.088, 8.867, 8.893], [5.784, 6.479, 8.556], [7.687, 3.846, 7.704], [4.573, 2.698, 7.816], [5.816, 8.356, 12.055], [4.975, 7.195, 9.725], [0.469, 8.68, 7.311], [9.09, 5.178, 6.066], [6.006, 8.218, 10.428], [5.279, 3.87, 8.731], [3.745, 8.624, 15.869], [10.352, 9.984, 6.535], [0.51, 5.478, 13.048], [2.548, 1.729, 14.023], [9.738, 0.863, 8.665], [1.908, 4.534, 12.88], [5.798, 6.813, 6.948], [9.011, 5.24, 10.108], [4.536, 1.378, 8.772], [9.944, 0.983, 7.065], [3.575, 8.362, 7.397], [8.618, 0.849, 13.115], [6.461, 5.6, 6.119], [5.888, 0.013, 15.548], [6.073, 9.755, 6.79], [6.327, 1.36, 13.071], [9.519, 5.755, 8.684], [6.605, 8.215, 6.638], [3.15, 3.108, 7.155], [6.627, 10.364, 8.206], [1.504, 2.949, 9.084], [10.481, 7.232, 6.794], [4.634, 1.295, 22.017], [1.172, 2.236, 18.585], [1.131, 8.016, 23.407], [1.129, 9.27, 21.824], [9.121, 1.838, 15.974], [6.38, 5.431, 22.306], [8.561, 10.23, 17.78], [1.134, 6.544, 22.019], [6.38, 4.056, 23.777], [8.127, 9.272, 21.824], [9.881, 5.433, 22.307], [4.633, 2.764, 23.408], [4.998, 7.469, 19.312], [1.322, 3.947, 19.708], [8.136, 0.452, 19.509], [9.907, 4.87, 20.122], [8.13, 6.547, 22.017], [2.851, 5.368, 20.174], [6.327, 2.605, 19.642], [1.134, 4.018, 21.827], [5.223, 4.607, 14.114], [8.095, 4.957, 18.151], [2.016, 8.29, 16.843], [1.035, 9.274, 19.667], [4.63, 9.379, 19.636], [2.883, 1.616, 23.834], [2.88, 4.057, 23.785], [1.004, 5.124, 18.028], [7.942, 3.782, 19.731], [9.876, 1.618, 23.834], [2.883, 6.868, 23.835], [6.379, 5.186, 20.125], [8.916, 2.181, 18.998], [8.277, 8.515, 16.7], [2.923, 2.742, 20.26], [6.38, 9.308, 23.782], [8.131, 1.3, 22.008], [4.631, 6.546, 22.015], [2.84, 10.353, 20.076], [9.878, 0.182, 22.308], [4.652, 3.713, 19.697], [6.38, 6.865, 23.834], [9.881, 6.868, 23.833], [4.637, 9.271, 21.822], [4.628, 4.019, 21.826], [2.88, 0.182, 22.307], [2.589, 7.77, 18.609], [1.053, 9.855, 17.684], [1.13, 1.294, 22.024], [6.328, 6.248, 18.157], [4.632, 8.016, 23.407], [9.969, 10.472, 20.181], [2.881, 9.309, 23.776], [8.131, 2.766, 23.403], [7.556, 1.016, 14.907], [6.311, 10.364, 20.153], [8.131, 4.024, 21.821], [6.386, 1.615, 23.831], [8.13, 8.016, 23.408], [9.879, 4.059, 23.778], [6.383, 0.179, 22.306], [8.06, 7.423, 18.432], [3.155, 1.685, 15.55], [10.225, 6.312, 15.114], [9.77, 6.261, 18.549], [10.469, 9.802, 11.129], [1.131, 2.767, 23.411], [6.232, 8.214, 16.79], [2.882, 5.429, 22.311], [9.876, 9.309, 23.779], [0.025, 7.623, 19.699], [3.817, 2.354, 18.089], [10.453, 0.28, 12.894], [3.664, 6.434, 19.17], [6.135, 5.468, 16.306], [3.71, 5.599, 15.035], [10.254, 1.252, 17.528], [4.61, 10.051, 17.809], [0.487, 8.627, 10.306], [5.395, 2.941, 16.135], [8.971, 3.338, 15.607], [10.346, 7.515, 16.83], [3.032, 7.306, 11.843], [6.414, 7.051, 12.834], [4.486, 5.246, 18.363], [4.961, 1.16, 12.351], [8.379, 6.958, 15.316], [2.628, 1.818, 19.017], [7.032, 9.394, 12.507], [1.862, 5.078, 16.759], [9.954, 7.7, 13.37], [8.348, 9.642, 15.042], [5.24, 5.539, 12.467], [1.875, 6.392, 15.778], [3.043, 4.203, 16.302], [7.953, 8.072, 13.74]]}, "structure_after_r2SCAN": {"cell_angstrom": [10.5, 10.5, 29.0], "elements": "O O O O O O O O O O Si O O Si O Si O Si Si Si O O Si O Si Si O O O O O O O O O Si Si Si Si O O O O Si Si Si Si O O O O O O Si O Si Si Si O Si Si O O O Si O O O O O O O O O Hf O O Hf O O O O Hf Hf O Hf Hf O O O O O O O Hf Hf Hf O O O Hf O O O O Hf O O O O O Hf Hf O O O O Hf O O O Hf Hf O O Hf Hf O O O Hf O Hf O O Hf Hf O Hf O Hf O O O Mg Be O Mg Mg O Be O Be O Mg O O Be O Be O Be O O Mg O O Mg", "tags": "111111010110011001101100110001111110100000001100101011010100010101000000212212122222111121121111122112211112221212222211212122112222211111212211111111111111111111111111", "positions_angstrom": [[1.126, 7.449, 11.275], [4.336, 8.627, 12.435], [8.275, 0.527, 10.776], [0.239, 1.669, 11.018], [9.923, 3.962, 10.466], [2.022, 3.288, 13.907], [4.453, 9.65, 6.927], [3.665, 1.57, 12.744], [8.537, 1.467, 6.478], [9.236, 6.361, 11.246], [10.478, 6.757, 12.206], [7.376, 3.233, 5.165], [0.946, 4.693, 7.167], [5.113, 9.185, 16.584], [5.768, 0.471, 10.936], [6.876, 3.673, 9.089], [5.668, 2.308, 6.69], [7.389, 0.413, 12.152], [0.779, 3.108, 10.494], [7.638, 4.477, 6.206], [7.474, 4.721, 10.17], [6.985, 2.134, 9.459], [7.037, 1.801, 5.95], [3.736, 7.984, 8.986], [3.937, 2.595, 16.495], [9.792, 0.521, 10.241], [4.227, 7.091, 6.579], [0.634, 2.072, 6.759], [2.06, 8.692, 7.06], [1.419, 0.658, 13.901], [3.08, 5.641, 13.102], [4.343, 6.209, 10.846], [9.989, 4.35, 15.746], [1.857, 3.896, 11.393], [7.629, 3.367, 14.914], [10.15, 5.696, 7.191], [6.236, 4.052, 15.363], [1.544, 3.213, 7.496], [5.978, 0.838, 9.337], [6.539, 0.26, 5.573], [0.088, 8.867, 8.893], [5.784, 6.479, 8.556], [7.687, 3.846, 7.704], [4.573, 2.698, 7.816], [5.853, 8.303, 12.071], [4.962, 7.178, 9.73], [0.469, 8.68, 7.311], [9.09, 5.178, 6.066], [6.014, 8.176, 10.44], [5.279, 3.87, 8.731], [3.767, 8.398, 15.998], [10.352, 9.984, 6.535], [0.532, 5.42, 13.063], [2.613, 1.688, 13.956], [9.738, 0.863, 8.665], [1.936, 4.5, 12.884], [5.798, 6.813, 6.948], [9.024, 5.231, 10.112], [4.536, 1.378, 8.772], [9.944, 0.983, 7.065], [3.575, 8.362, 7.397], [8.63, 0.726, 13.249], [6.461, 5.6, 6.119], [5.838, -0.141, 15.736], [6.073, 9.755, 6.79], [6.315, 1.224, 13.134], [9.519, 5.755, 8.684], [6.605, 8.215, 6.638], [3.15, 3.108, 7.155], [6.627, 10.364, 8.206], [1.504, 2.949, 9.084], [10.481, 7.232, 6.794], [4.669, 0.79, 22.17], [1.243, 2.009, 18.511], [1.167, 7.511, 23.56], [1.164, 8.765, 21.977], [9.027, 1.686, 16.133], [6.416, 4.927, 22.459], [8.559, 9.992, 17.932], [1.169, 6.04, 22.172], [6.415, 3.552, 23.93], [8.163, 8.767, 21.977], [9.916, 4.928, 22.46], [4.668, 2.26, 23.561], [5.056, 7.031, 19.463], [1.364, 3.611, 19.806], [8.112, 0.195, 19.679], [9.955, 4.51, 20.244], [8.166, 6.043, 22.17], [2.901, 4.95, 20.302], [6.489, 2.12, 19.732], [1.17, 3.514, 21.98], [5.263, 4.555, 14.165], [8.134, 4.608, 18.284], [2.069, 7.979, 17.001], [1.031, 8.908, 19.834], [4.664, 8.934, 19.804], [2.918, 1.112, 23.987], [2.916, 3.553, 23.938], [1.062, 4.822, 18.13], [8.053, 3.428, 19.872], [9.912, 1.114, 23.987], [2.918, 6.364, 23.988], [6.419, 4.71, 20.284], [9.091, 1.866, 19.213], [8.277, 8.285, 16.826], [2.983, 2.334, 20.22], [6.416, 8.804, 23.935], [8.167, 0.795, 22.161], [4.667, 6.042, 22.168], [2.873, 9.774, 20.306], [9.914, -0.323, 22.46], [4.768, 3.252, 19.809], [6.415, 6.361, 23.987], [9.916, 6.363, 23.986], [4.672, 8.766, 21.975], [4.664, 3.515, 21.979], [2.916, -0.322, 22.46], [2.673, 7.332, 18.696], [1.095, 9.515, 17.864], [1.166, 0.79, 22.177], [6.393, 5.88, 18.309], [4.668, 7.511, 23.559], [9.946, 10.061, 20.331], [2.917, 8.804, 23.929], [8.166, 2.261, 23.556], [7.5, 0.843, 15.041], [6.351, 9.911, 20.311], [8.166, 3.519, 21.974], [6.421, 1.11, 23.984], [8.166, 7.512, 23.561], [9.915, 3.555, 23.931], [6.419, -0.325, 22.459], [8.094, 7.091, 18.496], [3.258, 1.575, 15.455], [10.224, 6.139, 15.171], [9.818, 5.931, 18.622], [10.448, 9.79, 11.124], [1.166, 2.263, 23.564], [6.263, 8.03, 16.913], [2.917, 4.925, 22.464], [9.911, 8.805, 23.932], [0.073, 7.222, 19.816], [3.947, 2.064, 18.022], [10.466, 0.267, 12.884], [3.734, 5.992, 19.296], [6.202, 5.282, 16.413], [3.699, 5.443, 15.08], [10.212, 1.013, 17.66], [4.597, 9.738, 18.018], [0.469, 8.61, 10.317], [5.502, 2.771, 16.087], [8.978, 3.183, 15.688], [10.345, 7.241, 16.934], [3.041, 7.323, 11.899], [6.422, 6.988, 12.852], [4.586, 4.795, 18.511], [4.99, 1.073, 12.312], [8.391, 6.797, 15.354], [2.695, 1.653, 18.851], [7.095, 9.314, 12.502], [1.877, 4.815, 16.819], [9.965, 7.62, 13.447], [8.281, 9.485, 15.182], [5.218, 5.492, 12.509], [1.881, 6.153, 15.851], [3.126, 4.019, 16.359], [7.956, 7.978, 13.821]]}, "run_times": ["melt and quench of 2 cells with the learned potential PET-MAD, 64 runs (168 atoms): 2,767 to 6,503 s each on 4 vCPUs (AMD EPYC, Intel Xeon).", "r²SCAN relaxation, 128 runs (168 atoms): 121 to 727 s each on 16 vCPUs (AMD EPYC, Intel Xeon).", "HSE06 single point, 4 runs (168 atoms): 395 to 955 s each on 16 vCPUs (AMD EPYC, Intel Xeon)."]}